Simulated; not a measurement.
{"formula": "Ba3GeO", "space_group": "Imma", "property": "shifts of the vibrations at Γ with pressure", "method": {"name": "harmonic modes at Γ, from force constants by displacements in r²SCAN+rVV10, in cells with 1% less and more volume, with the shape and atoms relaxed", "program": "The DFT code, with our own scripts for the modes and their slopes", "known_error": "In our tests on 14 insulators without moments, half of 62 measured slopes, all under 10 cm⁻¹ per GPa, were met within 0.4, and nine in ten within 1.1."}, "notes": ["A Grüneisen parameter is −d ln ν/d ln V, and a slope is that times the frequency over the bulk modulus, both at zero pressure and 0 K.", "Under 50 cm⁻¹ neither a Grüneisen parameter nor a slope counts as a value, since a small error in the forces can change them much.", "In our tests, two codes' Grüneisen parameters differed by up to 0.15 for lines above 170 cm⁻¹, and mostly by up to 0.4 for those from 90 to 150, and none under 90 was compared. For a line near 90 cm⁻¹ that pressure softens fast, they were −5.9 and −4.4.", "Polar modes are taken at their transverse frequencies.", "Wavevectors q are in the reciprocal axes of the conventional cell. After ≡ comes the shortest equivalent one."], "caution": "Some of these results are doubtful; see the notes after them.", "values": {"highest_mode_slope_cm-1_per_GPa": 11.7, "highest_mode_gruneisen_parameter": 1.59, "least_gruneisen_parameter_of_modes_from_50_cm-1": -0.1, "modes": [{"frequency_cm-1": 13, "symmetry": "B1g", "allowed_in": "Raman", "gruneisen_parameter": null, "slope_cm-1_per_GPa": null, "kinetic_energy_and_motion": "Ba 100%"}, {"frequency_cm-1": 25, "symmetry": "B2g", "allowed_in": "Raman", "gruneisen_parameter": null, "slope_cm-1_per_GPa": null, "kinetic_energy_and_motion": "Ba 97%"}, {"frequency_cm-1": 30, "symmetry": "B3u", "allowed_in": "infrared", "gruneisen_parameter": null, "slope_cm-1_per_GPa": null, "kinetic_energy_and_motion": "Ba 91%"}, {"frequency_cm-1": 56, "symmetry": "Au", "allowed_in": "neither Raman nor infrared", "gruneisen_parameter": -0.1, "slope_cm-1_per_GPa": -0.1, "kinetic_energy_and_motion": "Ba 100%"}, {"frequency_cm-1": 57, "symmetry": "Ag", "allowed_in": "Raman", "gruneisen_parameter": 0.9, "slope_cm-1_per_GPa": 1.2, "kinetic_energy_and_motion": "Ba 97%"}, {"frequency_cm-1": 67, "symmetry": "B1u", "allowed_in": "infrared", "gruneisen_parameter": 0.4, "slope_cm-1_per_GPa": 0.6, "kinetic_energy_and_motion": "Ba 95%"}, {"frequency_cm-1": 68, "symmetry": "B3g", "allowed_in": "Raman", "gruneisen_parameter": 3.3, "slope_cm-1_per_GPa": 5.3, "kinetic_energy_and_motion": "Ba 100%"}, {"frequency_cm-1": 71, "symmetry": "B1g", "allowed_in": "Raman", "gruneisen_parameter": 3.0, "slope_cm-1_per_GPa": 5.0, "kinetic_energy_and_motion": "Ba 100%"}, {"frequency_cm-1": 75, "symmetry": "B3u", "allowed_in": "infrared", "gruneisen_parameter": 2.0, "slope_cm-1_per_GPa": 3.6, "kinetic_energy_and_motion": "Ge 75%, Ba 25%"}, {"frequency_cm-1": 87, "symmetry": "B2g", "allowed_in": "Raman", "gruneisen_parameter": 0.6, "slope_cm-1_per_GPa": 1.1, "kinetic_energy_and_motion": "Ge 93%"}, {"frequency_cm-1": 88, "symmetry": "B3g", "allowed_in": "Raman", "gruneisen_parameter": 0.2, "slope_cm-1_per_GPa": 0.5, "kinetic_energy_and_motion": "Ge 79%, Ba 21%"}, {"frequency_cm-1": 89, "symmetry": "B2u", "allowed_in": "infrared", "gruneisen_parameter": 1.3, "slope_cm-1_per_GPa": 2.8, "kinetic_energy_and_motion": "Ge 82%, Ba 18%"}, {"frequency_cm-1": 96, "symmetry": "Ag", "allowed_in": "Raman", "gruneisen_parameter": 0.0, "slope_cm-1_per_GPa": 0.0, "kinetic_energy_and_motion": "Ba 56%, Ge 44%"}, {"frequency_cm-1": 102, "symmetry": "B2g", "allowed_in": "Raman", "gruneisen_parameter": 1.1, "slope_cm-1_per_GPa": 2.6, "kinetic_energy_and_motion": "Ba 96%"}, {"frequency_cm-1": 104, "symmetry": "B1u", "allowed_in": "infrared", "gruneisen_parameter": 0.6, "slope_cm-1_per_GPa": 1.4, "kinetic_energy_and_motion": "Ge 56%, Ba 42%"}, {"frequency_cm-1": 104, "symmetry": "B3g", "allowed_in": "Raman", "gruneisen_parameter": 1.4, "slope_cm-1_per_GPa": 3.5, "kinetic_energy_and_motion": "Ba 79%, Ge 21%"}, {"frequency_cm-1": 111, "symmetry": "B3u", "allowed_in": "infrared", "gruneisen_parameter": 0.6, "slope_cm-1_per_GPa": 1.6, "kinetic_energy_and_motion": "Ba 99%"}, {"frequency_cm-1": 114, "symmetry": "B2u", "allowed_in": "infrared", "gruneisen_parameter": 1.6, "slope_cm-1_per_GPa": 4.3, "kinetic_energy_and_motion": "Ba 96%"}, {"frequency_cm-1": 128, "symmetry": "B1u", "allowed_in": "infrared", "gruneisen_parameter": 1.4, "slope_cm-1_per_GPa": 4.1, "kinetic_energy_and_motion": "Ba 76%, Ge 24%"}, {"frequency_cm-1": 130, "symmetry": "Ag", "allowed_in": "Raman", "gruneisen_parameter": 1.6, "slope_cm-1_per_GPa": 4.8, "kinetic_energy_and_motion": "Ge 54%, Ba 46%"}, {"frequency_cm-1": 161, "symmetry": "B3g", "allowed_in": "Raman", "gruneisen_parameter": 1.2, "slope_cm-1_per_GPa": 4.5, "kinetic_energy_and_motion": "Ba 100%"}, {"frequency_cm-1": 172, "symmetry": "B2u", "allowed_in": "infrared", "gruneisen_parameter": 2.59, "slope_cm-1_per_GPa": 10.5, "kinetic_energy_and_motion": "O 97%; stretches Ba–O"}, {"frequency_cm-1": 198, "symmetry": "B3u", "allowed_in": "infrared", "gruneisen_parameter": 2.05, "slope_cm-1_per_GPa": 9.5, "kinetic_energy_and_motion": "O 96%; stretches Ba–O"}, {"frequency_cm-1": 199, "symmetry": "B1u", "allowed_in": "infrared", "gruneisen_parameter": 2.21, "slope_cm-1_per_GPa": 10.3, "kinetic_energy_and_motion": "O 95%; stretches Ba–O"}, {"frequency_cm-1": 280, "symmetry": "B1u", "allowed_in": "infrared", "gruneisen_parameter": 1.99, "slope_cm-1_per_GPa": 13.1, "kinetic_energy_and_motion": "O 99%; stretches Ba–O"}, {"frequency_cm-1": 306, "symmetry": "Au", "allowed_in": "neither Raman nor infrared", "gruneisen_parameter": 1.5, "slope_cm-1_per_GPa": 10.8, "kinetic_energy_and_motion": "O 100%; stretches Ba–O"}, {"frequency_cm-1": 315, "symmetry": "B2u", "allowed_in": "infrared", "gruneisen_parameter": 1.59, "slope_cm-1_per_GPa": 11.7, "kinetic_energy_and_motion": "O 100%; stretches Ba–O"}], "bulk_modulus_GPa": 43, "percent_change_of_axes_for_1_percent_of_volume": {"a": 0.34, "b": 0.4, "c": 0.26}}, "structure": {"cell": {"a": 7.532, "b": 10.717, "c": 7.544}, "sites": [["Ba", "4e", 0, 0.25, 0.0784], ["Ba", "8g", 0.25, 0.5405, 0.25], ["Ge", "4e", 0, 0.25, 0.5109], ["O", "4a", 0, 0, 0]], "relaxed_in": "r²SCAN+rVV10", "starting_structure": "a calculated one from the Alexandria database"}, "ground_state": {"method": "r²SCAN+rVV10", "program": "dft", "energy_above_hull_meV_per_atom": 0, "magnetic_order": "none"}, "notes_on_the_results": {"notes": ["The lowest frequency is too near zero to tell whether the crystal would distort, since for such a vibration a real one under 20 cm⁻¹ can't be told from an imaginary one.", "Its harmonic spectrum, by frozen waves, has a mode of 23i cm⁻¹ at the zone-boundary point q = (0, 0, 1) ≡ (0, 1, 0), so the crystal may distort at 0 K, and all of this is for the undistorted structure.", "The remaining notes are on the crystal's structure and ground state.", "In r²SCAN+rVV10, a gap as narrow as this crystal's is often half the real one, or less."]}, "run_times": {"this_property": ["r²SCAN+rVV10 relaxation in a fixed cell, 6 runs (10 atoms, 5×5×5 k-mesh): from 9 s (2 steps) to 13 s (4 steps) on 16 vCPUs (AMD EPYC), summing to 66 s.", "r²SCAN+rVV10 finite-difference Γ-point phonons with their ground state, 4 runs (10 atoms): from 2.0 min (5×5×5 k-mesh) to 8.5 min (8×8×8 k-mesh) on 16 vCPUs (Intel Xeon), summing to 22 min.", "Together these used 6.2 vCPU-hours."]}}